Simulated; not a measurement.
{"formula": "Zn4Se3S", "space_group": "R3m", "property": "point defect", "of": {"defect": "N on Se's site", "site": ["Se", "3a", 0, 0, 0.5598]}, "method": {"name": "r²SCAN supercell at one k-point, searched from several starting structures in PBEsol, corrected for its size, and set against HSE06's band edges", "program": "VASP 6.6.1, with our DFT code for the band edges and the permittivity, and pydefect 0.10.1 for the correction", "known_error": "Twenty-four acceptors' levels were 0.26 eV from measured ones on average, and mostly too deep; formation energies were 0.5 eV off for Schottky and Frenkel pairs, nearly all in halides, and a like calculation of neutral oxygen vacancies was 0.8 eV off."}, "notes": ["N₂ is taken as no richer than at 1000 K and 1 bar, and all else is at 0 K.", "The remaining notes are on the crystal's structure and ground state.", "The gap in r²SCAN is typically 20 to 30% too narrow, by our tests."], "caution": "Some of these results are doubtful; see the notes after them.", "structure": {"cell": {"a": 3.957, "c": 38.791}, "sites": [["Zn", "3a", 0, 0, 0], ["Zn", "3a", 0, 0, 0.2482], ["Zn", "3a", 0, 0, 0.4966], ["Zn", "3a", 0, 0, 0.7448], ["Se", "3a", 0, 0, 0.3114], ["Se", "3a", 0, 0, 0.5598], ["Se", "3a", 0, 0, 0.8081], ["S", "3a", 0, 0, 0.0602]], "relaxed_in": "r²SCAN", "starting_structure": "a calculated one from the Alexandria database"}, "values": {"host_band_gap_eV": 2.47, "stable_charges": [0, -1], "transition_levels": [{"charges": "0/-1", "above_valence_band_eV": 0.11, "below_conduction_band_eV": 2.36, "kind": "shallow acceptor"}], "formation_energy_with_fermi_level_at_valence_band_top_eV": {"0": 2.65, "-1": 2.76}, "formation_energy_with_fermi_level_in_mid_gap_eV": 1.52, "growth_for_these_energies": {"favours_the_defect": "most", "chemical_potentials_from_elements_at_0_K_eV": {"N": -1.03, "Se": -1.7}, "in_equilibrium_with": ["the phases into which the crystal would decompose, in its place", "N₂ gas at 1000 K and 1 bar", "elemental Zn", "solid ZnSe from the Materials Project"]}}, "ground_state": {"method": "r²SCAN", "program": "our DFT code", "energy_above_hull_meV_per_atom": 9, "magnetic_order": "none"}, "notes_on_the_results": {"notes": ["Charges from +1 to −1 were calculated, in a supercell of 56 atoms whose images lie 10.5 Å apart. There, at one mean-value k-point, away from Γ, VASP relaxed ten defect structures with PBEsol, and then, with r²SCAN, the best at each charge that the defect held. A relaxation stops, often at its first step in the second functional, once it is predicted to gain under 4 meV more in the first or 8 meV in the second, and that gain is counted. One that runs out of steps may have up to 50 meV left. The size correction (after Kumagai and Oba) uses a static permittivity of 9.2 to 9.3 by axis. Of three sites it is on the one that is lowest at a charge of −1, by 0.02 and 0.05 eV in PBEsol. Its other charges were started only there, and on another site its levels may differ.", "Aligned by the mean electrostatic potential, HSE06's valence-band top lies 0.35 eV below r²SCAN's, and its conduction-band bottom 0.21 eV above r²SCAN's, whose gap is 1.91 eV with the supercell's settings. Unless it is said below, a deep level stays put while those edges move, so its depth changes by that edge's shift.", "The level (0/−1) is shallow: no deeper state of its hole was found by a search that began in PBEsol, and a hydrogen-like model with a calculated band mass of 0.67 free-electron masses binds it by roughly 0.11 eV.", "At a charge of −1, it has 4 Zn at 1.96 Å, where Se had 4 Zn at 2.44 Å.", "These energies put the crystal 9 meV per atom above its competing phases of other formulas, which is within the functional's error, so it is taken as level with them, which narrows the chemical potentials' range or fixes them.", "At a charge of +1 at least one starting structure didn't settle, or rearranged the whole cell, and is left out.", "With the Fermi level at the valence-band top, the formation energy is 3.10 eV at a charge of +1. By these runs that charge is never stable, and in a larger cell the defect may not keep it.", "Only the nearest neighbours are listed, so longer bonds may be left out. HSE06 often makes so wide a gap too narrow, by a few tenths of an eV or, in the widest, by over 2 eV, so levels may lie further from one edge or both than is given, and one just inside the true gap may be missed. The edges' error also passes into the formation energies of charged states, and of those with a shallow or localised carrier."]}, "run_times": {"this_property": ["Our DFT code, r²SCAN single point (8 atoms, 64 k-points): 6 s on 4 vCPUs (Intel Xeon Platinum 8488C).", "Our DFT code, HSE06 single point (8 atoms, 64 k-points): 29 s on 16 vCPUs (AMD EPYC).", "Our DFT code, r²SCAN single point with band energies (8 atoms, 121 k-points, bands at 4 k-points): 11 s on 4 vCPUs (Intel Xeon Platinum 8488C).", "Our DFT code, r²SCAN DFPT Γ-point phonons, permittivity and Born charges with their ground state (8 atoms, 100 k-points, further k-points of its own for the field's response): 3.2 min on 4 vCPUs (AMD EPYC 7R32).", "pydefect, finite-size charge corrections, 10 runs: 2 to 3 s each on 4 vCPUs (AMD EPYC), summing to 21 s.", "Its runs, timed or not, include those on the perfect crystal, and any on an element, but not those behind its hull of competing phases."]}}